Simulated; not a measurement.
{"formula": "Li3Co3(PO4)4", "space_group": "P1", "property": "magnetic ordering temperature, exchange couplings and magnons", "method": {"name": "r²SCAN+U (U = 2.3 eV on Co) fit to collinear orders' energies, with a classical Monte Carlo", "program": "The DFT code and UppASD 6.0.2", "known_error": "On oxides and fluorides with a U it was mostly too low, and came within a quarter of the measured ordering temperature for 7 of 9 in our first test but only 1 of 11 in a second, where it gave 0.1 to 2 times the measured one, and it was far too high for a ferromagnetic iodide."}, "notes": ["These values belong to the calculated collinear order, which may well not be the real one, and another order would have others.", "The couplings are from the energies of collinear orders, with the relaxed crystal held. 27 runs were made, in cells of up to 52 atoms. The k-meshes have 16 to 36 points.", "The Curie–Weiss temperature is much rougher than an ordering temperature, and can have the wrong sign where couplings compete.", "A coupling's neighbours are the number of such pairs that an atom of its first site has, on average.", "With a U the couplings and magnons may still be too strong. Classical spins order too low, which can hide that in the temperature.", "An element's sites are numbered as they come in the structure.", "The remaining notes are on the crystal's structure and ground state.", "In our tests on oxides, the gap in r²SCAN with a U missed measured ones by 0.5 eV on average, and was about as often too wide as too narrow.", "r²SCAN+U can choose the wrong magnetic order, or give one to a crystal that really has none."], "caution": "Some of these results are doubtful; see the notes after them.", "values": {"curie_temperature_K": null, "mean_field_temperature_K": null, "curie_weiss_temperature_K": -61, "model_keeps_the_order": null, "magnon_bandwidth_meV": null, "mean_spins_with_what_they_induce_μB": {"Co1": 4.0, "Co2": 2.0, "Co3": 4.0}, "chief_couplings": [{"pair": "Co2–Co3", "distance_Å": 3.16, "neighbours": 1, "spins": "parallel", "J_meV": 3.71}, {"pair": "Co2–Co3", "distance_Å": 4.91, "neighbours": 1, "spins": "parallel", "J_meV": -0.31}, {"pair": "Co2–Co3", "distance_Å": 5.42, "neighbours": 1, "spins": "parallel", "J_meV": 0.48}, {"pair": "Co1–Co2", "distance_Å": 3.8, "neighbours": 1, "spins": "opposed", "J_meV": 0.8}, {"pair": "Co1–Co2", "distance_Å": 4.77, "neighbours": 1, "spins": "opposed", "J_meV": 0.52}, {"pair": "Co1–Co2", "distance_Å": 4.91, "neighbours": 1, "spins": "opposed", "J_meV": -0.3}, {"pair": "Co1–Co1", "distance_Å": 5.03, "neighbours": 2, "spins": "parallel", "J_meV": -3.65}, {"pair": "Co2–Co2", "distance_Å": 5.03, "neighbours": 2, "spins": "parallel", "J_meV": 0.65}, {"pair": "Co1–Co3", "distance_Å": 5.66, "neighbours": 1, "spins": "opposed", "J_meV": -0.25}, {"pair": "Co1–Co3", "distance_Å": 5.8, "neighbours": 1, "spins": "opposed", "J_meV": -3.92}, {"pair": "Co1–Co3", "distance_Å": 5.84, "neighbours": 1, "spins": "opposed", "J_meV": -3.41}, {"pair": "Co1–Co3", "distance_Å": 5.89, "neighbours": 1, "spins": "opposed", "J_meV": -2.77}, {"pair": "Co1–Co3", "distance_Å": 5.98, "neighbours": 1, "spins": "opposed", "J_meV": -3.37}, {"pair": "Co1–Co3", "distance_Å": 5.98, "neighbours": 1, "spins": "opposed", "J_meV": -3.02}]}, "structure": {"cell": {"a": 5.034, "b": 7.507, "c": 7.801, "alpha": 88.13, "beta": 89.48, "gamma": 86.64}, "sites": [["Li", "1a", 0, 0, 0], ["Li", "1a", 0.1823, 0.8163, 0.729], ["Li", "1a", 0.7035, 0.3043, 0.5025], ["Co", "1a", 0.0868, 0.9307, 0.3755], ["Co", "1a", 0.4622, 0.5068, 0.2315], ["Co", "1a", 0.5938, 0.4005, 0.8504], ["P", "1a", 0.0404, 0.6029, 0.061], ["P", "1a", 0.1357, 0.2132, 0.6709], ["P", "1a", 0.5536, 0.1063, 0.1684], ["P", "1a", 0.6225, 0.7143, 0.5559], ["O", "1a", 0.032, 0.7546, 0.9358], ["O", "1a", 0.0481, 0.1609, 0.4879], ["O", "1a", 0.1457, 0.0556, 0.7926], ["O", "1a", 0.1459, 0.6546, 0.2425], ["O", "1a", 0.2725, 0.4563, 0.027], ["O", "1a", 0.2838, 0.0194, 0.1748], ["O", "1a", 0.4076, 0.8587, 0.5095], ["O", "1a", 0.4093, 0.2967, 0.6612], ["O", "1a", 0.5398, 0.2632, 0.2914], ["O", "1a", 0.5506, 0.6392, 0.7365], ["O", "1a", 0.6281, 0.1743, 0.9863], ["O", "1a", 0.6358, 0.5594, 0.4293], ["O", "1a", 0.7726, 0.5148, 0.071], ["O", "1a", 0.7733, 0.9668, 0.2236], ["O", "1a", 0.8973, 0.7946, 0.5522], ["O", "1a", 0.9257, 0.3604, 0.7233]], "relaxed_in": "r²SCAN+U (U = 2.3 eV on Co)", "starting_structure": "a calculated one from the Alexandria database"}, "ground_state": {"method": "r²SCAN+U", "program": "dft", "energy_above_hull_meV_per_atom": 43, "magnetic_order": "ferrimagnetic", "kind_of_order_is_decided_in_this_method": false}, "notes_on_the_results": {"notes": ["They are fitted to E = −Σ J e·e over pairs of unit vectors, so a positive J favours parallel spins. There are 16 couplings, out to 6.0 Å, which take in those of longer bonds. Of the couplings, 2 are too small to tell from none, and taken as none. The fit misses the energies by 0.12 meV per spin, where those energies span 14 meV per spin.", "All of one atom's couplings add up to: Co1 +8.42, Co2 +4.16, Co3 +20.6 meV. In such a sum each counts as positive where it favours this order. In the model, parallel spins lie 10 meV per spin above this order, with the structure held.", "Cooled in UppASD, the model ends in a spiral or canted state, 0.10 meV per spin below this order. That gain is 1.8% of the cooled state's energy. In that state the Co1–Co2 pairs at 3.80 Å that are opposed in this order have a mean cosine of +0.10, and the Co1–Co1 pairs at 5.03 Å that are parallel in this order have a mean cosine of +0.81. The gain is under twice what the fit misses its own energies by, so it doesn't show which state is really lower.", "In a classical Monte Carlo (UppASD) the cooled state orders at 27 K, against 54 K in mean field. Since that state isn't the collinear order that was calculated, neither of its temperatures is given as a value. In a ferrimagnet the Curie–Weiss temperature describes only the susceptibility far above the transition, and says little about the transition itself.", "With the same couplings, quantum spins that all had one S would have mean-field and Curie–Weiss temperatures (S + 1)/S times as large as these classical ones. But the model's moments differ in size, and if the real spins do too, no such factor holds.", "The remaining notes are on the crystal's structure and ground state.", "Started from a learned potential's guess instead, DFT relaxes the crystal into another form, with space group P1 and 11.50 Å³ per atom, which is 4 meV per atom lower.", "Another structure of this formula, one from the Materials Project in space group P2_1, lies 7 meV per atom below the crystal."]}, "run_times": {"this_property": ["r²SCAN+U single point, 27 runs (spin-polarised): from 26 s (26 atoms, 36 k-points) to 2.1 min (52 atoms, 3×3×3 k-mesh) on 16 vCPUs (Intel Xeon), summing to 25 min.", "UppASD, classical Heisenberg Monte Carlo temperature scan with the model's ground state (3 spins and 14 couplings per cell, supercells of some thousands of spins): 30 s on 16 vCPUs (AMD EPYC).", "Together these used 6.7 vCPU-hours."]}}